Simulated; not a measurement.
{"formula": "Ti3Si", "space_group": "P6_3/mmc", "property": "optical response and colour of a metal", "method": {"name": "r²SCAN", "program": "dft", "known_error": "In our tests on 21 metals, its reflectance near 633 nm missed the measured one by 4 percentage points in the median, but by 19 to 28 in copper, TiN and AuAl₂, and in an earlier test by 38 in VN."}, "notes": ["The spectrum is that of independent particles, without local fields or spin–orbit coupling. The free electrons' damping isn't calculated, but taken as 0.1 eV. The transitions between bands are smeared by 0.1 eV, and their lifetimes, which would smooth peaks and dips, are left out.", "A reflectance is a flat surface's at normal incidence, and the colour is that of its mirror reflection in daylight. They and ε are means over polarisations. The film is free-standing and has that mean ε, and the sunlight is AM1.5G. The sphere is far smaller than the wavelength, and a value for a range is a mean over photon energy. The dip is the lowest clear local minimum from 390 to 750 nm, and its place is only rough.", "The lowest plasmon is taken as the first energy at which ε₁ rises through zero with an ε₂ under 2, or under 5 if that zero is sharp. The strongest peak of energy loss can lie far higher. Over 8 eV ε₁ often grazes zero, so the plasmon can be many eV wide, and another zero could have counted. Its energy hasn't been tested against measurement."], "structure": {"cell": {"a": 5.629, "c": 4.503}, "sites": [["Ti", "6h", 0.828, 0.656, 0.25], ["Si", "2c", "1/3", "2/3", 0.25]], "relaxed_in": "r²SCAN", "starting_structure": "a calculated one from the Materials Project"}, "values": {"unscreened_plasma_energy_of_free_electrons_eV": 2.86, "least_unscreened_plasma_energy_over_polarisations_eV": 2.51, "polarisation_of_plasmon_and_onset": "along c", "lowest_plasmon_eV": 17.18, "interband_onset_eV": null, "reflectance_percent": {"450 nm": 53, "550 nm": 58, "633 nm": 57, "650 nm": 56}, "permittivity_at_633_nm": {"ε1": 1.9, "ε2": 27}, "dip_in_reflectance": {"wavelength_nm": 400, "reflectance_percent": 44}, "interband_ε2": {"0.5 eV": 81, "0.75 eV": 59, "1 eV": 39, "1.25 eV": 34, "1.5 eV": 25, "2 eV": 26, "3 eV": 12, "5 eV": 9.1}, "colour_CIELAB": {"L*": 80, "a*": -2, "b*": 4, "C*": 5}, "sunlight_absorbed_by_an_opaque_piece_percent": 41, "daylight_through_a_10_nm_film_percent": 19, "width_of_hyperbolic_range_eV": 0.0, "absorption_of_a_small_sphere_in_water_um2_per_um3": {"400 to 700 nm": 15, "700 to 1350 nm": 4.9}, "mean_interband_ε2_from_800_to_2500_nm": 45}, "ground_state": {"method": "r²SCAN", "program": "dft", "energy_above_hull_meV_per_atom": 59, "magnetic_order": "none"}, "notes_on_the_results": {"notes": ["The free electrons' plasma energy is 2.86 eV (2.5 across c and 3.5 along c). The plasmon is given for light polarised along c, where the crystal conducts best. That polarisation's ε₁ first rises through zero at 0.99 eV, but with an ε₂ of 39 that is too damped to count as a plasmon. The lowest zero that is sharp, or has little loss, is the plasmon at 17.18 eV.", "For light polarised along c, the ε₂ of the transitions between bands is already over 1 at 0.3 eV, the lowest energy that is looked at, so no onset is given. A clear window, in which it stays under 1 just above the plasmon, is looked for only where the plasmon lies under 5 eV.", "At 633 nm, by axis, ε is 3.6 + 26i across c and −1.5 + 28i along c. Depending on the polarisation, it reflects 56% across c and 60% along c, a contrast of 4 points.", "Between 0.5 and 5 eV, a small sphere of it in water absorbs with its most prominent peak at 3.04 eV, where its cross-section for each volume is 26 μm² per μm³ and ε is −1.1 + 9.9i for the polarisation that absorbs most. By 5 eV that cross-section has risen further, to 51. The sphere's plasmon needs ε₁ near −3.5 and a small ε₂.", "From 4.72 eV to 5.17 eV, ε₁ is negative for one polarisation and positive for another, and that is the widest of several such stretches. But to count as hyperbolic it has to be larger in size than ε₂ in both, and no such range is 0.05 eV wide. Within that stretch it comes nearest at 4.83 eV, where ε is −1.3 + 8.3i across c and 1.4 + 8.6i along c.", "The remaining notes are on the crystal's structure and ground state.", "Another structure of this formula, one from the Materials Project in space group P4_2/n, lies 51 meV per atom below the crystal."]}, "run_times": {"this_property": ["r²SCAN single point with independent-particle optics (8 atoms, 640 k-points, 112 bands, k·p interpolation between the k-points): 52 s on 4 vCPUs (AMD EPYC)."]}}